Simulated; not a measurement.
{"formula": "Pd3Au4Zn", "space_group": "C2/m", "property": "orbital make-up of the electronic states", "method": {"name": "r²SCAN, with Löwdin's projections of the states", "program": "our DFT code", "known_error": "In our tests on 61 crystals, our DFT code and VASP agreed within 0.05 eV on a centre and 1 point on a share nine times in ten, but another choice of orbitals often changes a share by 10 to 60% of itself, and typically moves a centre by 0.1 eV, or by 0.3 for an early metal's d and 0.7 for a metal's p."}, "notes": ["Our DFT code projects the states on free atoms' orbitals, made orthogonal by Löwdin's method, and our own script averages over energy, so counts and shares are approximate.", "A shell's centre is the mean energy of the middle 80% of its filled states, over all its element's atoms, and its marks are the means around their 10% and 90% points. Its count includes its share of the bonds, so a formally empty shell has one too.", "In our tests against measurement (in arXiv:1505.05245 and arXiv:2007.11150), r²SCAN put the d states of Zn and Cd 1.6 to 3.2 eV too high.", "Energies are from the Fermi level, and states are counted down to −12 eV, or −17 for Zn 3d. A shell may have gaps between its marks, so its centre is a mean and needn't be a level. Weight in a distant band can pull a mark far out, and the centre too.", "Densities of states are of both spins, and are converged to about 5%, except beside narrow peaks and in dips. Those at the Fermi level are averaged over about 0.1 eV, so beside a steep edge they take in its tail.", "The rest of the states lies in shells that aren't named, such as most elements' outer s, or in no orbital, as between the atoms. Most metals' empty p shells aren't projected on, so their neighbours' counts and shares take in part of that weight.", "These states are calculated without spin–orbit coupling, which would split Au 5d."], "values": {"filled_shells": {"Pd 4d": {"electrons_per_atom": 9.4, "centre_eV": -2.29, "lower_mark_eV": -4.8, "upper_mark_eV": -0.8}, "Au 5d": {"electrons_per_atom": 9.7, "centre_eV": -4.43, "lower_mark_eV": -6.3, "upper_mark_eV": -2.0}, "Zn 3d": {"electrons_per_atom": 10.0, "centre_eV": -7.57, "lower_mark_eV": -7.8, "upper_mark_eV": -6.7}}, "states_at_the_fermi_level_per_eV_per_atom": 0.36, "mean_states_per_eV_per_atom_in_ranges_from_the_fermi_level": {"−1.5 to 0 eV": 1.02, "−0.3 to 0 eV": 0.41, "0 to 0.3 eV": 0.33, "0 to 1.5 eV": 0.3}, "shares_at_the_fermi_level_percent": {"Pd 4d": 50, "Au 5d": 12, "the rest": 37}, "states_at_the_fermi_level_per_eV_per_atom_of_its_element": {"Pd 4d": 0.48, "Au 5d": 0.088, "Zn 3d": 0.004}}, "structure": {"cell": {"a": 18.16, "b": 2.911, "c": 4.869, "beta": 94.14}, "sites": [["Pd", "2a", 0, 0, 0], ["Pd", "4i", 0.2505, 0, 0.7485], ["Au", "4i", 0.1219, 0, 0.3804], ["Au", "4i", 0.375, 0, 0.1234], ["Zn", "2d", 0, 0.5, 0.5]], "relaxed_in": "r²SCAN", "starting_structure": "a calculated one from the Alexandria database"}, "ground_state": {"method": "r²SCAN", "program": "our DFT code", "energy_above_hull_meV_per_atom": 85, "magnetic_order": "none"}, "notes_on_the_results": {"notes": ["Within 1.5 eV of the Fermi level the density of states, per eV and atom and averaged over about 0.1 eV, is highest (1.57) at −1.30 eV. Within 1.5 eV of the Fermi level it is lowest (0.26) at +0.95 eV."]}, "run_times": {"this_property": ["Our DFT code, r²SCAN single point with density of states (8 atoms, 1,152 k-points, 7,406-point k-mesh for the density of states): 3.1 min on 16 vCPUs (Intel Xeon)."]}}